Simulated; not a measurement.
{"formula": "Gd7CoI12", "space_group": "P1", "property": "phonon spectrum", "method": {"name": "harmonic phonons by finite displacements in r²SCAN+rVV10", "program": "The DFT code for the forces and phonopy 4.13 for the interpolation, with our own scripts for the force constants and sums", "known_error": "In our tests of r²SCAN on magnetic insulators, mostly with a U, the highest optical frequency at Γ, without any longitudinal shift, was typically 1% from the measured one and at worst 35% (17 crystals), and the entropy, which lacks the spins' part, up to 22% too low (4)."}, "notes": ["The force constants are from frozen waves at 8 distinct wavevectors, on a superlattice that is at least 19 Å across.", "The band gap in r²SCAN+rVV10 is too small for Born charges, so the LO–TO splitting is left out near Γ, and the top of each band of modes may be too low. So may the highest frequency, and any gap between the bands may be too wide or not be real.", "The sums over the modes are given whether or not the crystal survives to each temperature, and leave out anharmonicity, thermal expansion and the spins' part.", "The forces are those of its calculated ferrimagnetic order at 0 K.", "An instability between the calculated wavevectors could be missed, as could a weak one to a uniform strain.", "The Debye temperature is that of a Debye spectrum with the same mean frequency, and can lie far from the usual one, which rests on the sound waves.", "The dispersion's lines are in the reciprocal axes of the conventional cell, and run from Γ up to the wave that doubles the primitive cell. A point with * is interpolated, which is least sure for the lowest branches, and can make a real mode imaginary. Without the LO–TO splitting, its longitudinal modes may be too low at ζ = 0, and any interpolated point is less sure.", "Wavevectors q are in the reciprocal axes of the conventional cell.", "The values leave out spin–orbit coupling.", "The remaining notes are on the crystal's structure and ground state.", "Without a U, the gap in r²SCAN+rVV10 of a compound with moments on an open d shell can be several times too narrow.", "r²SCAN+rVV10 can choose the wrong magnetic order, or give one to a crystal that really has none."], "caution": "Some of these results are doubtful; see the notes after them.", "values": {"has_imaginary_modes": false, "highest_frequency_cm-1": 231, "optical_frequencies_at_gamma_cm-1": [38, 39, 41, 43, 44, 45, 46, 46, 46, 48, 50, 51, 56, 57, 58, 59, 64, 67, 68, 77, 78, 79, 83, 84, 85, 86, 87, 88, 90, 93, 96, 98, 102, 103, 104, 105, 108, 108, 110, 110, 110, 113, 117, 117, 125, 128, 130, 131, 132, 136, 137, 139, 143, 147, 220, 221, 225], "frequencies_at_zone_boundary_cm-1": {"q = (0, 0, 1/2)": [24, 27, 29, 30, 39, 39, 41, 42, 43, 45, 45, 48, 49, 52, 54, 54, 57, 62, 63, 66, 68, 69, 75, 78, 80, 81, 82, 83, 84, 87, 88, 90, 93, 94, 96, 97, 101, 102, 104, 106, 107, 108, 110, 112, 117, 121, 122, 123, 126, 128, 130, 131, 132, 134, 140, 148, 149, 221, 225, 226], "q = (0, 1/2, 0)": [24, 27, 29, 30, 38, 39, 41, 42, 43, 45, 46, 48, 50, 51, 53, 54, 56, 62, 62, 65, 67, 69, 76, 79, 80, 80, 81, 83, 84, 86, 88, 93, 93, 95, 98, 98, 100, 102, 104, 106, 106, 108, 110, 112, 118, 121, 122, 123, 126, 128, 129, 131, 133, 134, 140, 148, 150, 219, 223, 231], "q = (1/2, 0, 0)": [24, 27, 29, 30, 38, 39, 41, 42, 43, 45, 46, 48, 50, 52, 53, 55, 56, 61, 63, 66, 68, 71, 77, 78, 79, 81, 82, 83, 85, 86, 88, 90, 93, 95, 96, 99, 101, 102, 106, 106, 106, 108, 111, 112, 118, 121, 121, 124, 127, 128, 129, 131, 132, 134, 140, 147, 151, 220, 223, 228], "q = (0, 1/2, 1/2)": [25, 29, 31, 36, 38, 39, 40, 41, 45, 46, 48, 49, 52, 53, 55, 57, 59, 61, 64, 64, 66, 69, 72, 76, 78, 80, 82, 84, 86, 87, 89, 90, 91, 91, 96, 101, 101, 102, 103, 104, 105, 107, 109, 110, 114, 117, 118, 126, 126, 128, 131, 134, 136, 140, 141, 146, 148, 222, 223, 231], "q = (1/2, 1/2, 0)": [25, 29, 30, 36, 38, 40, 40, 41, 45, 45, 48, 50, 52, 54, 55, 56, 58, 61, 63, 64, 67, 70, 74, 75, 79, 80, 82, 84, 85, 88, 89, 90, 91, 92, 97, 100, 102, 103, 104, 105, 105, 107, 108, 110, 114, 117, 117, 125, 126, 128, 131, 134, 136, 138, 143, 146, 149, 220, 226, 230], "q = (1/2, 0, 1/2)": [25, 29, 31, 36, 38, 39, 41, 41, 45, 46, 48, 49, 52, 53, 54, 58, 59, 61, 64, 64, 68, 71, 72, 77, 78, 79, 81, 84, 86, 88, 89, 90, 91, 92, 96, 99, 101, 102, 103, 104, 106, 106, 108, 109, 114, 117, 118, 124, 126, 128, 131, 134, 136, 139, 143, 145, 149, 223, 223, 228], "q = (1/2, 1/2, 1/2)": [29, 30, 30, 39, 40, 41, 44, 45, 46, 47, 48, 49, 52, 53, 54, 56, 57, 63, 64, 66, 69, 70, 75, 76, 77, 79, 81, 82, 86, 86, 87, 90, 91, 92, 94, 98, 99, 101, 103, 105, 105, 106, 107, 108, 117, 121, 121, 124, 126, 128, 128, 129, 131, 134, 145, 152, 154, 223, 227, 228]}, "dispersion_cm-1": {"(ζ, 0, 0)": {"ζ = 0": [0, 0, 0, 38, 39, 41, 43, 44, 45, 46, 46, 46, 48, 50, 51, 57, 57, 58, 59, 64, 67, 68, 77, 78, 79, 83, 84, 85, 86, 87, 88, 90, 93, 97, 98, 102, 103, 104, 105, 108, 108, 110, 110, 110, 113, 117, 117, 125, 128, 130, 131, 132, 136, 137, 139, 143, 147, 220, 221, 225], "ζ = 1/4*": [14, 16, 26, 36, 37, 39, 42, 42, 44, 46, 47, 48, 49, 51, 52, 56, 56, 59, 61, 66, 67, 69, 76, 78, 79, 82, 83, 85, 86, 87, 88, 91, 93, 93, 97, 101, 101, 103, 104, 107, 108, 109, 111, 111, 115, 118, 120, 124, 127, 128, 131, 133, 134, 135, 139, 146, 149, 220, 223, 226], "ζ = 1/2": [24, 27, 29, 30, 38, 39, 41, 42, 43, 45, 46, 48, 50, 52, 53, 55, 56, 61, 63, 66, 68, 71, 77, 78, 79, 81, 82, 83, 85, 86, 88, 90, 93, 95, 96, 99, 101, 102, 106, 106, 106, 108, 111, 112, 118, 121, 121, 124, 127, 128, 129, 131, 132, 134, 140, 147, 151, 220, 223, 228]}, "(0, ζ, 0)": {"ζ = 0": [0, 0, 0, 38, 39, 41, 43, 44, 45, 46, 46, 46, 48, 50, 51, 57, 57, 58, 59, 64, 67, 68, 77, 78, 79, 83, 84, 85, 86, 87, 88, 90, 93, 97, 98, 102, 103, 104, 105, 108, 108, 110, 110, 110, 113, 117, 117, 125, 128, 130, 131, 132, 136, 137, 139, 143, 147, 220, 221, 225], "ζ = 1/4*": [14, 16, 26, 35, 37, 39, 42, 42, 44, 46, 46, 49, 49, 50, 52, 55, 56, 59, 62, 64, 67, 68, 76, 78, 80, 81, 83, 84, 85, 87, 90, 91, 93, 95, 98, 100, 102, 102, 104, 106, 108, 109, 110, 111, 115, 119, 120, 124, 125, 129, 131, 133, 134, 135, 138, 146, 149, 220, 222, 228], "ζ = 1/2": [24, 27, 29, 30, 38, 39, 41, 42, 43, 45, 46, 48, 50, 51, 53, 54, 56, 62, 62, 65, 67, 69, 76, 79, 80, 80, 81, 83, 84, 86, 88, 93, 93, 95, 98, 98, 100, 102, 104, 106, 106, 108, 110, 112, 118, 121, 122, 123, 126, 128, 129, 131, 133, 134, 140, 148, 150, 219, 223, 231]}, "(0, 0, ζ)": {"ζ = 0": [0, 0, 0, 38, 39, 41, 43, 44, 45, 46, 46, 46, 48, 50, 51, 57, 57, 58, 59, 64, 67, 68, 77, 78, 79, 83, 84, 85, 86, 87, 88, 90, 93, 97, 98, 102, 103, 104, 105, 108, 108, 110, 110, 110, 113, 117, 117, 125, 128, 130, 131, 132, 136, 137, 139, 143, 147, 220, 221, 225], "ζ = 1/4*": [14, 16, 26, 36, 36, 39, 42, 42, 44, 45, 47, 48, 49, 51, 52, 55, 57, 59, 61, 65, 67, 68, 76, 78, 80, 82, 83, 84, 86, 86, 89, 91, 92, 95, 97, 100, 101, 103, 104, 106, 108, 109, 110, 112, 115, 118, 120, 124, 127, 129, 131, 133, 133, 135, 139, 146, 148, 221, 222, 225], "ζ = 1/2": [24, 27, 29, 30, 39, 39, 41, 42, 43, 45, 45, 48, 49, 52, 54, 54, 57, 62, 63, 66, 68, 69, 75, 78, 80, 81, 82, 83, 84, 87, 88, 90, 93, 94, 96, 97, 101, 102, 104, 106, 107, 108, 110, 112, 117, 121, 122, 123, 126, 128, 130, 131, 132, 134, 140, 148, 149, 221, 225, 226]}}, "density_of_states": {"bin_width_cm-1": 20, "percent_of_modes": [1, 9, 19, 14, 17, 17, 13, 5, 0, 0, 0, 5]}, "mean_frequency_cm-1": 91, "mean_frequency_by_element_cm-1": {"Gd": 97, "Co": 210, "I": 78}, "debye_temperature_of_the_mean_frequency_K": 175, "widest_gap_cm-1": 65, "branch_groups": [{"branches": 57, "range_cm-1": [0, 154], "kinetic_energy_percent": {"I": 63, "Gd": 36}}, {"branches": 3, "range_cm-1": [219, 231], "kinetic_energy_percent": {"Co": 90}}], "zero_point_energy_meV_per_atom": 17.0, "vibrational_free_energy_meV_per_atom": {"50 K": 15, "100 K": 6, "200 K": -27, "298 K": -72, "600 K": -255, "1000 K": -557}, "vibrational_entropy_J_per_K_mol_atoms": {"50 K": 10.5, "100 K": 23.3, "200 K": 39.1, "298 K": 48.7, "600 K": 66.0, "1000 K": 78.7}, "isochoric_heat_capacity_J_per_K_mol_atoms": {"50 K": 14.9, "100 K": 21.3, "200 K": 23.9, "298 K": 24.5, "600 K": 24.8, "1000 K": 24.9}, "isochoric_specific_heat_at_298_K_J_per_g_K": 0.182, "mean_on_site_force_constant_N_per_m": {"Gd": 101, "Co": 160, "I": 53}, "rms_displacement_along_one_axis_at_298_K_Å": {"Gd": 0.111, "Co": 0.094, "I": 0.135}, "rms_displacement_along_one_axis_at_0_K_Å": {"Gd": 0.038, "Co": 0.041, "I": 0.046}, "rms_displacement_by_axis_at_298_K_Å": {"Gd": {"a": 0.112, "b": 0.112, "c": 0.11}, "Co": {"a": 0.095, "b": 0.094, "c": 0.093}, "I": {"a": 0.134, "b": 0.135, "c": 0.135}}}, "structure": {"cell": {"a": 9.592, "b": 9.616, "c": 9.651, "alpha": 107.54, "beta": 107.38, "gamma": 107.6}, "sites": [["Gd", "1a", 0, 0, 0], ["Gd", "1a", 0.0603, 0.6032, 0.202], ["Gd", "1a", 0.1342, 0.3341, 0.4107], ["Gd", "1a", 0.3268, 0.3993, 0.1318], ["Gd", "1a", 0.5565, 0.828, 0.6244], ["Gd", "1a", 0.7354, 0.2028, 0.0707], ["Gd", "1a", 0.9232, 0.2623, 0.7938], ["Co", "1a", 0.0328, 0.3027, 0.1059], ["I", "1a", 0.109, 0.9843, 0.3324], ["I", "1a", 0.1958, 0.6987, 0.5765], ["I", "1a", 0.2621, 0.3836, 0.7874], ["I", "1a", 0.353, 0.0726, 0.0299], ["I", "1a", 0.4269, 0.7766, 0.266], ["I", "1a", 0.5071, 0.4673, 0.4968], ["I", "1a", 0.5535, 0.1604, 0.7125], ["I", "1a", 0.6401, 0.8277, 0.957], ["I", "1a", 0.7121, 0.5322, 0.179], ["I", "1a", 0.799, 0.2273, 0.4204], ["I", "1a", 0.8906, 0.9078, 0.6265], ["I", "1a", 0.9598, 0.6218, 0.8725]], "relaxed_in": "r²SCAN+rVV10", "starting_structure": "a calculated one from the Open Quantum Materials Database"}, "ground_state": {"method": "r²SCAN+rVV10", "program": "dft", "energy_above_hull_meV_per_atom": 9, "magnetic_order": "ferrimagnetic"}, "notes_on_the_results": {"notes": ["With so small a gap the electrons are smeared by 0.15 eV, as a metal's are, which can put some of them across it.", "The zone's boundary is listed only where a wave doubles the cell. The softest mode there has 50% of its kinetic energy on I and 47% on Gd.", "The remaining notes are on the crystal's structure and ground state.", "The crystal's relaxation began in space group R-3 with 20 atoms in the primitive cell, and didn't keep that symmetry.", "The ground state's band edges weren't searched for again with spin–orbit coupling, so its gap with that may be too wide."]}, "run_times": {"this_property": ["r²SCAN+rVV10 single point, 541 runs (spin-polarised): from 1.8 min (20 atoms, 4×4×4 k-mesh) to 20 min (40 atoms, 32 k-points) on 16 vCPUs, summing to 75 h.", "phonopy, phonon spectrum and thermal properties from given force constants (20 atoms): 2 s on 4 vCPUs (AMD EPYC).", "phonopy, phonon density of states from given force constants (20 atoms): 2 s on 4 vCPUs (AMD EPYC).", "phonopy, phonon dispersion from given force constants (20 atoms): 1 s on 4 vCPUs (AMD EPYC).", "Together these used 1196 vCPU-hours."]}}